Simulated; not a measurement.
{"formula": "Ba2PuSbO6", "space_group": "I4/m", "property": "magnetic ground state among collinear orders", "method": {"name": "r²SCAN", "program": "dft", "known_error": "On compounds of Ce, Yb and the actinides in our tests, it told rightly whether a magnet has a net moment or is an antiferromagnet in 29 of 41, and gave moments to 30 of 43 that have no magnetic order."}, "notes": ["The moments are spins alone, and a site's is that within a sphere whose radius is about 0.4 of its atom's shortest bond.", "The values with spin–orbit coupling rest on a further run, with no atom moved and the spins started along c. All the others leave it out. A small change in an actinide's spin doesn't show that the coupling matters little.", "A partly filled 5f shell has several states in r²SCAN, and a calculation can end in one that is up to 0.1 eV per atom above the lowest, with another gap and another ranking of the magnetic orders. An order of the 5f electrons can distort a crystal far more here than it really does: in our tests it strained a cubic one by 3.5%.", "The moments on plutonium are the spins alone, without the orbital moment, which opposes the spin and is usually as large or larger. The real moments on plutonium, and their order, may be quite different, or they may vanish. With five 5f electrons plutonium's real moment is about 1 μB at most, and with six it is zero, so a larger spin here doesn't mean a larger real moment.", "r²SCAN puts the filled 5f levels of plutonium too high and the empty ones too low, so the real gap may be much wider than r²SCAN's, as it was by 1.5 to 2 eV in our tests of three dioxides.", "With spin–orbit coupling a gap in r²SCAN is usually too narrow, so it needn't be nearer the real one than the gap without."], "caution": "Some of these results are doubtful; see the notes after them.", "values": {"magnetic_order": "ferromagnetic", "kind_of_order_is_decided_in_this_method": false, "net_moment_μB_per_formula_unit": 5.0, "magnetisation_T": 0.37, "site_moments_μB": {"Pu": 4.33}, "with_spin_orbit": {"sizes_of_spin_moments_μB": {"Pu": 4.18}, "net_spin_moment_μB_per_formula_unit": 4.86}, "without_it_on_the_same_k_points": {"sizes_of_spin_moments_μB": {"Pu": 4.33}, "net_spin_moment_μB_per_formula_unit": 5.0}, "list_of_orders_from_another_structure_or_filling": [{"order": "spins opposed in all of the Pu–Pu pairs at 6.03 Å, half at 6.05 Å and none at 6.11 Å", "energy_meV_per_magnetic_atom": -16.3}, {"order": "spins opposed in all of the Pu–Pu pairs at 6.03 Å, half at 6.05 Å and half at 6.11 Å", "energy_meV_per_magnetic_atom": -15.4}, {"order": "spins opposed in all of the Pu–Pu pairs at 6.03 Å, half at 6.05 Å and all at 6.11 Å", "energy_meV_per_magnetic_atom": -14.6}, {"order": "parallel spins", "energy_meV_per_magnetic_atom": 0}]}, "structure": {"cell": {"a": 6.036, "c": 8.636}, "sites": [["Ba", "4d", 0, 0.5, 0.25], ["Pu", "2a", 0, 0, 0], ["Sb", "2b", 0, 0, 0.5], ["O", "4e", 0, 0, 0.2684], ["O", "8h", 0.2319, 0.3048, 0]], "relaxed_in": "r²SCAN", "starting_structure": "a calculated one from the Open Quantum Materials Database"}, "ground_state": {"method": "r²SCAN", "program": "dft", "energy_above_hull_meV_per_atom": 19}, "notes_on_the_results": {"notes": ["By their coarse meshes of k-points, the list's energies can be several meV off.", "The runs in the list of orders had another structure, spin state or filling of the orbitals than the ground state, so their energies don't measure the coupling of its spins.", "The crystal's relaxation began in space group C2/m with 10 atoms in the primitive cell, and ended within 0.03 Å of the higher symmetry of space group I4/m.", "The magnetic order is undecided, since an order that lay near or below parallel spins in rougher runs has no final run on this structure. The values are for the lowest that has one.", "This is the lowest state found from seven collinear starts. The list's distances and energies, per Pu, are from rougher runs with fewer k-points, on the structure to which parallel spins first relaxed. With the two compared states relaxed and with the full k-points, the best other state lies 5.6 meV per Pu higher. The list leaves out further states, from +2.0 up.", "Parallel spins gain 31 meV per Pu by a distortion that changes the crystal's symmetry, to which an opposed order led. Much of that gain may come from another filling of the f orbitals, and not from the atoms' moves.", "Another order, which lay 14.6 meV per Pu below parallel spins in the rougher runs, has no final run on this state's structure. So their lead may be smaller."]}}